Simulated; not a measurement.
{"formula": "RaFe2CmO5", "space_group": "P4/mmm", "property": "band gap", "method": {"name": "HSE06, without phonons or spin–orbit coupling", "program": "dft", "known_error": "We have no test on such magnets, and in our tests on four magnetic dioxides of actinides HSE06 missed the measured gap by 0.3 eV on average."}, "notes": ["Whether the gap is direct is judged in the zone of the magnetic cell, which is twice as large as the crystal's primitive cell and folds its bands.", "HSE06 can hold up moments and open a false gap in a compound that is really a metal, as many with one d electron or a mixed valence are.", "HSE06 with spin–orbit coupling isn't set up here for magnets.", "Spin–orbit coupling, which is left out, may change this gap.", "The remaining notes are on the crystal's structure and ground state.", "Nearly all the compounds of Cm and Ra from which the hull is built are copies of like elements' compounds, so a missing competing phase is likelier than usual.", "r²SCAN+U can choose the wrong magnetic order, or give one to a crystal that really has none."], "caution": "The crystal's structure or ground state is in some doubt; see the notes after the results.", "values": {"band_gap_eV": 0.17, "gap_type": "indirect", "least_direct_gap_eV": 0.27, "band_gap_with_spin_orbit_eV": null, "sizes_of_the_largest_moments_within_atomic_spheres_μB": {"Cm": 6.56, "Fe": 3.77, "O": 0.2}}, "structure": {"cell": {"a": 3.993, "c": 7.692}, "sites": [["Ra", "1a", 0, 0, 0], ["Fe", "2h", 0.5, 0.5, 0.2656], ["Cm", "1b", 0, 0, 0.5], ["O", "1c", 0.5, 0.5, 0], ["O", "4i", 0, 0.5, 0.3075]], "relaxed_in": "r²SCAN+U (U = 2.5 eV on Fe)", "starting_structure": "a guess, made by putting other elements into another crystal's structure, with its cell estimated from like compounds, by learned potentials and a fit to DFT's volumes"}, "ground_state": {"method": "r²SCAN+U", "program": "dft", "energy_above_hull_meV_per_atom": 22, "band_gap_eV": 0.0, "band_gap_with_spin_orbit_eV": 0.0, "magnetic_order": "antiferromagnetic"}, "notes_on_the_results": {"notes": ["The remaining notes are on the crystal's structure and ground state.", "The crystal lies 22 meV per atom above another structure of this formula, one built by analogy with a form of BaNdFe₂O₅, in space group Pmma.", "The lowest calculated mixture of competing phases rests on the fitted energy of Fe, with which that metal's compounds are usually off by 0.1 eV for each of its atoms, and seldom by over 0.3. Alloys and other metal-rich compounds of Fe are left out in r²SCAN+U, and one of them might lower the mixture.", "The crystal comes out as a metal with its U, which suits insulators: a U favours moments, and an order of charges or orbitals that would open a gap can be missed."]}, "run_times": {"this_property": ["HSE06 single point with band energies, 4 runs (18 atoms, 32 k-points, spin-polarised): from 4.0 min (bands at 2 k-points) to 8.4 min (bands at 4 k-points) on 32 vCPUs (Intel Xeon), summing to 25 min.", "PBEsol+U single point, 2 runs (18 atoms, 18 k-points, spin-polarised): 21 to 50 s each on 4 vCPUs (Intel Xeon).", "PBEsol+U search for the lowest filling of the orbitals (18 atoms, 18 k-points, spin-polarised, light settings): 9.6 min on 4 vCPUs (Intel Xeon).", "Together these used 14 vCPU-hours."]}}